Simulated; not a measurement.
{"formula": "Bi2Mo3O12", "space_group": "P2_1/c", "property": "point defect", "of": {"defect": "Mo on Bi's site", "site": ["Bi", "4e", 0.09, 0.1294, 0.4181]}, "method": {"name": "HSE06 supercell at one k-point, with the atoms held where r²SCAN left them after a search in PBEsol, and corrected for its size", "program": "VASP 6.6.1, with our DFT code for the band gap and the permittivities, and pydefect 0.10.1 for the correction", "known_error": "This sort of defect wasn't checked systematically, but donors' levels deeper than 0.1 eV were 0.3 eV from measured ones on average, and anion vacancies' 0.5 eV."}, "notes": ["Each charge's spin was chosen in PBEsol, at a k-point that splits degenerate levels, so a higher one may be the true one. Places off the site weren't searched at a charge of +3, and so small an ion may lie lower at one. Only the nearest neighbours are listed, so longer bonds may be left out.", "In such a compound of Bi and Mo, HSE06's gap may be too wide as well as too narrow, and the levels' depths err with it.", "The remaining notes are on the crystal's structure and ground state.", "With spin–orbit coupling a gap in r²SCAN is usually too narrow, so it needn't be nearer the real one than the gap without."], "caution": "Some of these results are doubtful; see the notes after them.", "structure": {"cell": {"a": 7.709, "b": 11.463, "c": 11.951, "beta": 114.61}, "sites": [["Bi", "4e", 0.09, 0.1294, 0.4181], ["Bi", "4e", 0.2634, 0.6329, 0.7562], ["Mo", "4e", 0.0435, 0.6139, 0.4191], ["Mo", "4e", 0.2601, 0.1321, 0.8006], ["Mo", "4e", 0.4241, 0.6501, 0.1073], ["O", "4e", 0.0444, 0.2087, 0.8007], ["O", "4e", 0.0606, 0.0542, 0.2394], ["O", "4e", 0.1276, 0.2108, 0.0783], ["O", "4e", 0.1345, 0.5493, 0.5777], ["O", "4e", 0.1564, 0.0584, 0.6603], ["O", "4e", 0.2219, 0.6962, 0.1489], ["O", "4e", 0.2319, 0.7043, 0.4328], ["O", "4e", 0.2962, 0.5606, 0.9791], ["O", "4e", 0.3035, 0.0289, 0.9111], ["O", "4e", 0.3754, 0.2069, 0.4284], ["O", "4e", 0.4568, 0.0503, 0.2799], ["O", "4e", 0.4881, 0.185, 0.7973]], "relaxed_in": "r²SCAN", "starting_structure": "a calculated one from the Materials Project"}, "values": {"host_band_gap_eV": 3.68, "stable_charges": null, "transition_levels": [{"charges": "+3/+2", "above_valence_band_eV": null, "below_conduction_band_eV": null}, {"charges": "+2/+1", "above_valence_band_eV": null, "below_conduction_band_eV": null}, {"charges": "+1/0", "above_valence_band_eV": null, "below_conduction_band_eV": null}, {"charges": "0/-1", "above_valence_band_eV": null, "below_conduction_band_eV": null}, {"charges": "-1/-2", "above_valence_band_eV": null, "below_conduction_band_eV": null}]}, "ground_state": {"method": "r²SCAN", "program": "our DFT code", "energy_above_hull_meV_per_atom": 0, "magnetic_order": "none"}, "notes_on_the_results": {"notes": ["Charges from +3 to −3 were calculated, in a supercell of 136 atoms whose images lie 12.0 Å apart. There, at one mean-value k-point, away from Γ, VASP relaxed 30 defect structures with PBEsol, and then, with r²SCAN, the best at each charge that the defect held. A relaxation stops, often at its first step in the second functional, once it is predicted to gain under 4 meV more in the first or 8 meV in the second, and that gain is counted. One that runs out of steps may have up to 50 meV left. The size correction (after Kumagai and Oba) uses a static permittivity of 18 to 37 by axis. Of two sites it is on the one that is lowest at a charge of +3, by 0.23 eV in PBEsol. Its other charges were started only there, and on another site its levels may differ.", "VASP then ran HSE06 on seven of the defect's structures and on the perfect cell, with the atoms held. Those are the states that were stable in r²SCAN or might become so, and the hybrid hasn't tested any other charge. The valence-band top is the perfect cell's highest level, moved by r²SCAN's step from its k-point to the true top, and the gap of 3.7 eV is HSE06's by our DFT code. These values leave out spin–orbit coupling, which narrows the ground state's gap by 0.17 eV.", "As the Fermi level rises through the gap, the defect's charge seems to go from +3 to +2, then +1, then 0, then −1, then −2. (+3/+2) isn't settled, and came out 1.91 eV above the valence-band top and 1.77 eV below the conduction-band bottom. (+2/+1) isn't settled, and came out 2.10 eV above the valence-band top and 1.59 eV below the conduction-band bottom. (+1/0) isn't settled, and came out 2.74 eV above the valence-band top and 0.94 eV below the conduction-band bottom. (0/−1) isn't settled, and came out 2.79 eV above the valence-band top and 0.89 eV below the conduction-band bottom. (−1/−2) isn't settled, and came out 3.44 eV above the valence-band top and 0.25 eV below the conduction-band bottom.", "Counting from the valence-band top, the study from r²SCAN's energies, in the same gap, has (+3/+2) at 1.98 eV; (+2/+1) at 2.25 eV; (+1/−1) at 2.77 eV; (−1/−2) at 3.47 eV.", "At a charge of +3, it has 6 O at 1.77 to 2.24 Å, where Bi had 6 O at 2.23 to 2.61 Å (of which 1 O is now 2.90 Å away), and lies 0.4 Å off the site, and 3 O atoms have moved 0.8 to 1.0 Å towards the defect's site. At a charge of +2, with one unpaired electron and 78% of the atoms' spin on one Mo, it has 6 O at 1.79 to 2.15 Å, where Bi had 6 O at 2.23 to 2.61 Å (of which 1 O is now 2.95 Å away), and lies 0.5 Å off the site, and 3 O atoms have moved 0.8 to 0.9 Å towards the defect's site. At a charge of +1, with two unpaired electrons and 86% of the atoms' spin on one Mo, it has 5 O at 1.91 to 2.08 Å, where Bi had 6 O at 2.23 to 2.61 Å (of which 1 O is now 3.12 Å away), and lies 0.6 Å off the site. At a charge of 0, with one unpaired electron and 85% of the atoms' spin on two Mo, it has 6 O at 1.87 to 2.17 Å, where Bi had 6 O at 2.23 to 2.61 Å (of which 1 O is now 3.21 Å away), and lies 0.6 Å off the site, and 5 O atoms have moved 0.5 to 0.7 Å off their sites. At a charge of −1, with two unpaired electrons and 63% of the atoms' spin on one Mo, it has 6 O at 2.00 to 2.19 Å, where Bi had 6 O at 2.23 to 2.61 Å (of which 1 O is now 3.14 Å away), and lies 0.6 Å off the site.", "At a charge of +3, HSE06 leaves a force of 1.2 eV/Å, net of any in the perfect cell, on an atom, so that state might gain up to some tenths of an eV by relaxing.", "Where Mo has a partly filled d or f shell, its levels are less sure, since its structures and spins are r²SCAN's, and a hybrid too can misplace such a shell. At a charge of −2 the host's own atoms have taken moments in the hybrid, which the runs without spin lack. That can make it far too stable, so these levels and energies can't be trusted. That near the conduction-band bottom, and at so high a charge, (−1/−2) may not lie in the gap at all, given the error of the correction for the cell's size.", "The study in r²SCAN has these doubts, which the hybrid hasn't tested. A separate search, for the crystal's doping limits, found this defect lower, with a formation energy at the valence-band top of −4.22 eV at a charge of +3, though perhaps on another site. So a stable charge or a level may be missing or wrong here.", "Another form of this crystal is 1 meV per atom lower, so this one may be unstable to a distortion that this supercell can't hold.", "The remaining notes are on the crystal's structure and ground state.", "The ground state's band edges weren't searched for again with spin–orbit coupling, so its gap with that may be too wide.", "Without spin–orbit coupling, a wide gap in r²SCAN of an oxide of Bi is typically within about 10% of the measured edge of absorption."]}, "run_times": {"this_property": ["Our DFT code, r²SCAN single point (68 atoms, 12 k-points): 19 s on 16 vCPUs (AMD EPYC).", "Our DFT code, HSE06 single point with band energies (68 atoms, 6 k-points, bands at 3 k-points): 7.0 min on 32 vCPUs (AMD EPYC).", "Our DFT code, r²SCAN single point with band energies (68 atoms, 24 k-points, bands at 4 k-points): 31 s on 16 vCPUs (AMD EPYC).", "Our DFT code, r²SCAN DFPT Γ-point phonons, permittivity and Born charges with their ground state (68 atoms, 20 k-points, further k-points of its own for the field's response): 13 min on 16 vCPUs (AMD EPYC).", "pydefect, finite-size charge corrections, 38 runs: 2 to 4 s each on 4 vCPUs, summing to 1.7 min.", "Its runs, timed or not, include those on the perfect crystal, and the semilocal search for the defect's structures."]}}